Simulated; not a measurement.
{"formula": "Sr2IrNbO6", "space_group": "P2_1/m", "property": "effective masses", "method": {"name": "r²SCAN without spin–orbit coupling or phonons, as the bare bands' conductivity masses, averaged over each edge's carriers at 300 K", "program": "The DFT code and BoltzTraP2 26.3.1"}, "notes": ["A carrier's mass is the harmonic mean over directions.", "The distance to the next band is the least at one k-point, among the states within 0.1 eV of the edge.", "Spin–orbit coupling on its heavy atoms can change the masses markedly.", "Values are capped at 50 mₑ. A heavier mass is only rough, and the interpolation's noise can make it far too light.", "Coordinates of k are in the reciprocal axes of the conventional cell.", "The remaining notes are on the crystal's structure and ground state.", "With spin–orbit coupling a gap in r²SCAN is usually too narrow, so it needn't be nearer the real one than the gap without."], "caution": "Some of these results are doubtful; see the notes after them.", "values": {"electron_mass_mₑ": 1.1, "electron_masses_by_direction_mₑ": {"along [101]": 0.76, "along b": 1.1, "at 2° from [10−1]": 2.4}, "electron_density_of_states_mass_mₑ": 1.7, "effective_density_of_conduction_states_at_300_K_per_cm3": 5.6e+19, "conduction_bottom_at": "zone-boundary point k = (0.5, 0, 0)", "distance_to_the_next_conduction_band_eV": 0.07, "hole_mass_mₑ": 2.0, "hole_masses_by_direction_mₑ": {"along b": 0.68, "at 8° from [101]": "over 50", "at 8° from [10−1]": "over 50"}, "hole_density_of_states_mass_mₑ": 9.1, "effective_density_of_valence_states_at_300_K_per_cm3": 6.9e+20, "valence_top_at": "near k = (0.34, 0, 0.34)", "distance_to_the_next_valence_band_eV": 0.28}, "structure": {"cell": {"a": 5.602, "b": 8.011, "c": 5.639, "beta": 89.75}, "sites": [["Sr", "2e", 0.0011, 0.25, 0.5077], ["Sr", "2e", 0.5069, 0.25, 0.0044], ["Ir", "2a", 0, 0, 0], ["Nb", "2d", 0.5, 0, 0.5], ["O", "2e", 0.5221, 0.25, 0.4586], ["O", "2e", 0.9458, 0.25, 0.0785], ["O", "4f", 0.2452, 0.5092, 0.2641], ["O", "4f", 0.2639, 0.0352, 0.7541]], "relaxed_in": "r²SCAN", "starting_structure": "a calculated one from the Open Quantum Materials Database"}, "ground_state": {"method": "r²SCAN", "program": "dft", "energy_above_hull_meV_per_atom": 31, "magnetic_order": "none"}, "notes_on_the_results": {"notes": ["The valence band comes within 0.02 eV of its top at the zone-boundary point k = (0.5, 0, 0) too.", "Holes, whose edge lies at a point near k = (0.34, 0, 0.34): 0.68 mₑ along b, 54 at 8° from [101] and 94 at 8° from [10−1], with a harmonic mean of 2.01. Their band comes within 0.02 eV of that edge at the zone-boundary point k = (0.5, 0, 0), where the gap counts as direct. Their density-of-states mass, with all bands and valleys, is 9.12 mₑ. At the edge's own wavevector, the next band lies 0.58 eV lower. Among the states within 0.1 eV of the edge, that vertical distance falls to about 0.28 eV.", "The gap of these bands, 0.94 eV, is well under HSE06's with spin–orbit coupling, 1.70, so their edges may be other states than the real ones, or have other shapes.", "The remaining notes are on the crystal's structure and ground state.", "In our tests on compounds of Rh, Ir, Pd, Pt or Au with oxygen or a halogen, so narrow a gap in r²SCAN was typically 45 to 65% narrower than HSE06's, which may itself be too wide."], "on_the_method": {"known_error": "These bands' gap is far from HSE06's, which our tests don't cover, and a light band's mass can then be off by a factor of two or more."}}, "run_times": {"this_property": ["r²SCAN single point with band energies, 5 runs (20 atoms, 96 k-points): from 15 s (bands at 76 k-points) to 37 s (bands at 320 k-points) on 16 vCPUs (AMD EPYC), summing to 2.3 min.", "r²SCAN single point with band energies (20 atoms, 96 k-points, bands at 1 k-point): 19 s on 4 vCPUs (AMD EPYC).", "BoltzTraP2, band interpolation and Boltzmann transport (20 atoms, 5 bands, 590 irreducible k-points): 6 s on 4 vCPUs (AMD EPYC).", "Together these used 38 vCPU-minutes."]}}